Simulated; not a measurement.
{"formula": "IrO2", "space_group": "P4_2/mnm", "property": "dilute substitutional solute", "of": {"solute": "Al"}, "method": {"name": "r²SCAN supercell, relaxed in a fixed cell and corrected for its strain", "program": "dft", "known_error": "In pure non-magnetic metals, plain r²SCAN missed 22 measured heats of solution by 0.13 eV on average and up to 0.5, 32 changes of volume by 0.6 Å³ and up to 3.8, with transition metals' the worst, and 18 bindings with a vacancy by 0.07 eV and up to 0.2, and all three heats at saturation were 0.3 to 0.7 eV too high; no compound was checked."}, "notes": ["One atom of Al took the place of one of Ir or O in a supercell of 72 atoms that repeats every 9.5 Å, and the atoms were relaxed in the fixed cell. Each of two unlike sites was calculated.", "No site between the atoms was calculated. Each relaxation kept its starting symmetry, so a lower form with less would have been missed. Zero-point motion and the entropy of vibrations are left out.", "The values leave out spin–orbit coupling."], "values": {"replaces": "Ir", "heat_of_solution_from_its_element_eV": -6.28, "chemical_potential_of_the_replaced_atom_for_that_heat_from_its_element_eV": -0.65, "heat_of_solution_at_saturation_eV": 0.34, "change_of_volume_Å3_per_solute_atom": -5.1}, "structure": {"cell": {"a": 4.487, "c": 3.162}, "sites": [["Ir", "2a", 0, 0, 0], ["O", "4f", 0.3087, 0.3087, 0]], "relaxed_in": "r²SCAN", "starting_structure": "a measured one from the Crystallography Open Database"}, "ground_state": {"method": "r²SCAN", "program": "dft", "energy_above_hull_meV_per_atom": 0, "magnetic_order": "none"}, "notes_on_the_results": {"notes": ["Its heat of solution on Ir is −6.28 eV, counted from fcc Al (space group Fm-3m), so dissolving it gives off heat. That is for the growth of the host that favours the solute most, with a chemical potential, counted from the element at 0 K, of −0.65 eV for Ir, in equilibrium with O₂ gas at 1000 K and 1 bar. It would be 0.62 eV on O, in the growth that favours each. At saturation the heat on Ir is 0.34 eV, with chemical potentials, counted from the elements at 0 K, of −6.62 eV for Al and −0.65 eV for Ir, in equilibrium with O₂ gas at 1000 K and 1 bar and solid Al₂O₃ from the Materials Project. The higher that is, the less dissolves.", "Relaxing moves the nearest atoms: 6 O by 0.05 Å inwards on average. By the cell's stress and the host's bulk modulus, each atom of Al would shrink the crystal by 5.1 Å³, or 48% of a mean atom's volume. For the fixed cell's strain, 0.02 eV has been taken off its energy there. No moment was put on the solute."]}, "run_times": {"this_property": ["Choice of a supercell: 2 s on 16 vCPUs (AMD EPYC).", "r²SCAN single point, 7 runs: from 12 s (6 atoms, 2,160 k-points) to 5.5 min (72 atoms, 180 k-points) on 16 vCPUs (AMD EPYC), summing to 12 min.", "r²SCAN relaxation in a fixed cell, 4 runs (72 atoms, 3×3×3 k-mesh): from 44 s (4 steps) to 3.5 min (16 steps) on 16 vCPUs (AMD EPYC), summing to 6.4 min.", "Together these used 5.0 vCPU-hours.", "Its runs, timed or not, include those on the perfect crystal, but not any shared ones behind its elements' energies and its competing phases."]}}